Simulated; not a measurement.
{"step": "Ru(Me-amd)2(CO)2* → Ru(Me-amd)2(CO)* + CO*", "covered_by": "Me-amd*, 2 in the cell, or 1.3 a nm²", "abbreviations": {"Me-amd": "N,N'-dimethylacetamidinate, C4H9N2"}, "face": "Ru(0001)", "about": "Part of a network of reactions for the thermal atomic layer deposition of Ru on itself. The slab was cut from the crystal at rev-vdW-DF2's lattice (a = 2.711, c = 4.276 Å), and is 6.4 Å thick, with its lowest 50% of atoms held. In rev-vdW-DF2's tests of this slab with Cl, CO and an adatom, a finer k-mesh than the energies' moved an energy of adsorption by up to 0.01 eV (0.5%), a wider cell (where the site was the same) by 0.01 eV (0.6%), and more held layers by 0.07 eV (3.3%), where the percentages are of those energies' mean size.", "method": "Plane-wave PAW DFT in our DFT code. rev-vdW-DF2 made the structures and vibrations, from starts that learned potentials proposed, and r²SCAN+rVV10, optB88-vdW and RPBE are single points on those structures. optB88-vdW is close kin to rev-vdW-DF2, so their agreement shows little. RPBE has no dispersion, so it binds large fragments too weakly, to the slab and to each other. A star marks what is adsorbed. Energies are electronic, with no zero-point energy unless they say so. PET-MAD ran with D3 dispersion. The slab is Ru100, with its lowest 50 atoms held, in a cell of 1.59 nm² by 27.5 Å, with a dipole correction. Its k-mesh is 2×2 shifted for structures and 3×3 shifted for energies, which are extrapolated from a Gaussian smearing of 0.2 eV. Each energy had a search for lower electronic states. rev-vdW-DF2's also tested for a magnet, and the other methods have spin only where it found one. In a bond or a structure the slab's atoms are marked (s) and the layer's (l), and z is from the slab's highest atom under the layer alone. Atoms count as bonded within 1.22 times the sum of their covalent radii plus 0.1 Å, and hollows of different stacking aren't told apart. Wavenumbers are with the slab held still, so by the reduced mass the stretch of a bond to one of its atoms is too low, by up to about half where that atom is much the lighter. The layer is held still too, so the stretch of a heavy atom's bond to one of its light atoms can be several times too low. The layer's copies are spectators, and whatever the equation names is added to them. Every structure has that same count, which stay whole on the slab but are arranged anew, and its energy is taken against the layer alone, as its own search arranged it, which needn't be the lowest way. What is added can squeeze the spectators into the rest of a small cell, which can cost more than on a wide face at this coverage. Only a metal atom that is added, bare or in a complex, may bond to spectators, and not if one of its ligands is their like. Any other bond to one counts as another species, and so as another step. Whether such a layer would form, or last at a process's temperature, isn't tested here. Each reactant and product is at its lowest found, in a cell of its own with the whole layer. But Ru(Me-amd)2(CO)2* was sought by landing the free molecule, so a lower form may lie behind a barrier. A path may pass through such a form, and the values still count from the given one.", "the_layer_alone_in_rev-vdW-DF2": {"copies_by_their_bonds": {"N to 1 Ru; N to 2 Ru": 2}}, "search": "The learned potential PET-MAD began 18 scans and 40 guesses with the bonds half made, tried tops in 64 further arrangements of the spectators, and refined the lowest. A further search put DFT's top on the clean face among the spectators. Another search began from a low pose of Ru(Me-amd)2(CO)2* that DFT had relaxed. DFT tried only the lowest few paths, and a lower one may exist. Moves between sites, of the spectators too, are taken to be faster than the step.", "known_errors": ["Against 15 barriers of small molecules on Ru, Rh, Ir and NiAl, derived from measurements (three are those of functionals that match molecular beams, one of them RPBE), the mean absolute error was 0.41 eV (46% of the mean size) in rev-vdW-DF2, 0.50 (55%) in r²SCAN+rVV10, 0.35 (39%) in optB88-vdW and 0.16 (18%) in RPBE. On average rev-vdW-DF2 put the 7 from the gas 0.56 eV (77%) too low, the 5 splittings on the surface 0.29 eV (31%) too low and the 3 recombinations 0.28 eV (22%) too high. In rev-vdW-DF2, 29 differences between them of over 0.2 eV (0.87 on average) were 58% off, and 86% had the right sign. So rev-vdW-DF2 missed our pass mark (0.2 eV and 25%, with differences under 50% off and 85% right in sign). RPBE met it. Trends between faces are barely tested. No measured case had a halogen, a precursor or a large ligand, or was on Mo or a silicide.", "In all 26 whole reactions that were checked against tabulated enthalpies (of metal halides, carbonyls and RuO₄), all four methods put the way from the gaseous precursor to the film too far uphill, by a mean 1.6 to 1.9 eV a molecule (47% to 57% of the mean size). Their spread doesn't show this error, and how it's shared among the steps is unknown.", "That check is of clean faces. Among spectators only two values were checked, water's binding among O on Ru and CO's barrier to burning among O on Rh (with 0.44 of a layer, against the measured 0.5), and the mean absolute error was 0.18 eV (20% of the mean size) in rev-vdW-DF2, 0.33 (37%) in r²SCAN+rVV10, 0.18 (21%) in optB88-vdW and 0.27 (30%) in RPBE. These are too few for a pass.", "A lower arrangement may exist. A fragment that is no step's reactant has seldom had such a start.", "Of 161 random states and tops on covered faces, a search twice as long from another seed found one lower by over 0.1 eV for 29 (18%), by 1.12 eV at most, and only a higher one for 25. It found one for 1 of the 2 that had none.", "In 14 random cases with no spin in the narrower cells, VASP's r²SCAN+rVV10 gave the saddles' heights over their two ends within 0.008 eV of this program's on average (1.0% of their mean size), and 0.04 eV at worst."], "outcome": "The top is a saddle that was converged on DFT's forces, with a negative curvature along its mode. DFT relaxations from its two sides gave the structures before and after it. Those could stop at 0.05 eV/Å, so either may be a shelf and no true minimum.", "top_above_the_reactants_eV": {"covered": {"rev-vdW-DF2": 0.22, "r²SCAN+rVV10": 0.25, "optB88-vdW": 0.23, "RPBE": 0.22, "range": "0.03 eV, 13% of their mean size (0.03 eV without RPBE)"}, "clean": {"rev-vdW-DF2": 0.25, "r²SCAN+rVV10": 0.33, "optB88-vdW": 0.25, "RPBE": 0.36}}, "top_above_the_free_molecule_eV": {"covered": {"rev-vdW-DF2": -4.04, "r²SCAN+rVV10": -4.72, "optB88-vdW": -4.16, "RPBE": 0.17, "range": "4.89 eV, 149% of their mean size (0.68 eV without RPBE)", "signs": "differ, but only by RPBE's"}, "clean": {"rev-vdW-DF2": -4.47, "r²SCAN+rVV10": -5.19, "optB88-vdW": -4.36, "RPBE": -0.43}}, "rise_of_the_top_from_the_clean_face_eV": {"rev-vdW-DF2": 0.43, "r²SCAN+rVV10": 0.47, "optB88-vdW": 0.2, "RPBE": 0.6, "range": "0.40 eV, 94% of their mean size (0.27 eV without RPBE)", "signs": "agree"}, "entrance": "PET-MAD pressed the molecule through the layer onto the slab and lifted it off in several ways, and DFT relaxed only the highest point of the lowest one or two, with the height of its centre held and springs that keep its bonds from stretching far, which can raise it. A point whose layer then moved by over 0.8 Å is passed over, so the easiest way in may be lower. It lay 4.5 Å from the slab, and at -0.22 eV against the free molecule in rev-vdW-DF2. So no clear barrier over the gas was seen, but the potential may hide one further in. The layer moved by up to 0.6 Å in that relaxation, so a point further in may lie higher.", "rates": {"about": "By transition-state theory, at kT/h over the highest in free energy of the top and the two sides, with no tunnelling, diffusion or count of equivalent paths. Where two fragments meet, a constant is per site, and is to be multiplied by both coverages. The adsorbate's atoms vibrate harmonically on a rigid slab, with imaginary modes and those under 50 cm⁻¹ raised to that, which understates the entropy of what is loosely bound. They leave out the layer's own vibrations and the entropy of its arrangements. The products apart have no energy here, so no rise to them is counted.", "°C": [200, 300, 400], "forward": {"rev-vdW-DF2_zero_point_change_to_the_top_eV": -0.04, "rev-vdW-DF2_prefactor_over_the_top_at_300_°C_per_s": "1.7e+13", "log10_rate_constant_per_s": {"rev-vdW-DF2": [11.3, 11.7, 12.0], "r²SCAN+rVV10": [11.0, 11.4, 11.7], "optB88-vdW": [11.1, 11.6, 11.8], "RPBE": [11.3, 11.7, 12.0], "range": [0.3, 0.3, 0.3], "range_without_RPBE": [0.3, 0.3, 0.3]}}, "from_the_gas": {"about": "Of an ideal gas that is trapped at every collision, and then either leaves or takes this step, on 15 sites a nm². It assumes a free way to where the path begins, which may be a ready hole in the layer, so the real chance may be orders of magnitude lower.", "collisions_per_site_and_s_at_10_Pa": [4500.0, 4100.0, 3700.0], "log10_chance_per_collision_if_the_way_in_is_free": {"rev-vdW-DF2": [0.0, 0.0, 0.0], "r²SCAN+rVV10": [0.0, 0.0, 0.0], "optB88-vdW": [0.0, 0.0, 0.0], "RPBE": [-13.4, -13.1, -12.9], "range": [13.4, 13.1, 12.9], "range_without_RPBE": [0.0, 0.0, 0.0]}}}, "in_rev-vdW-DF2": {"apart": {"Ru(Me-amd)2(CO)2*": "Ru to 2 Ru; N to 1 Ru (×3); N to 2 Ru; C to 1 Ru"}, "along_the_path": {"before": {"eV_against_the_top_on_the_structures_mesh": -0.2, "parting_Ru1–C34_Å": 2.05, "bonded": "Ru to 2 Ru; N to 1 Ru (×3); N to 2 Ru; C to 1 Ru"}, "top": {"eV_against_the_top_on_the_structures_mesh": 0.0, "parting_Ru1–C34_Å": 2.65, "bonded": "Ru to 2 Ru; N to 1 Ru (×3); H to 1 Ru; N to 2 Ru; C to 2 Ru"}, "after": {"eV_against_the_top_on_the_structures_mesh": -0.28, "parting_Ru1–C34_Å": 3.1, "bonded": "Ru to 3 Ru; N to 1 Ru (×3); H to 1 Ru; N to 2 Ru; C to 3 Ru"}}, "at_the_top": {"bonds_to_the_slab_Å": {"Ru1–Ru(s)": [2.76, 2.78], "N6–Ru(s)": [2.11], "N12–Ru(s)": [2.17], "H18–Ru(s)": [1.97], "N21–Ru(s)": [2.16, 2.25], "N27–Ru(s)": [2.13], "C34–Ru(s)": [1.91, 2.36]}, "own_bonds_Å": {"C2–N6": 1.47, "N6–C7": 1.33, "C7–C8": 1.51, "Ru1–N12": 2.15, "C7–N12": 1.4, "N12–C13": 1.48, "C17–N21": 1.47, "Ru1–C22": 2.11, "N21–C22": 1.43, "C22–C23": 1.51, "Ru1–N27": 2.14, "C22–N27": 1.39, "N27–C28": 1.47, "Ru1–C32": 1.83, "C32–O33": 1.18, "C34–O35": 1.19}, "bader_charge_e": -1.27, "bader_charges_e": {"Ru1": 0.66, "C2": 0.31, "N6": -1.06, "C7": 0.87, "C8": 0.02, "N12": -1.02, "C13": 0.3, "C17": 0.31, "N21": -0.98, "C22": 0.62, "C23": 0.03, "N27": -1.01, "C28": 0.32, "C32": 0.81, "O33": -1.16, "C34": 0.65, "O35": -1.13}, "work_function_eV": {"the_layer_alone": 3.5, "with_it": 3.47}, "wavenumbers_cm-1": "170i 56 64 65 84 90 96 103 113 124 139 156 171 175 188 201 206 218 220 227 232 241 265 270 290 296 304 339 353 385 400 404 410 434 445 474 476 500 504 521 543 550 561 593 597 765 772 917 940 985 997 1007 1010 1038 1057 1073 1080 1082 1084 1090 1093 1113 1127 1211 1269 1300 1317 1344 1349 1357 1381 1384 1386 1393 1402 1407 1409 1414 1415 1420 1432 1448 1450 1459 1492 1714 1863 2646 2865 2875 2882 2905 2909 2928 2936 2941 2941 2974 2977 2981 2997 3026 3028 3062 3087", "to_the_nearest_spectators_Å": ["H20–H(l) 2.28", "H10–H(l) 2.32"], "structure_Å": "Ru1 0.00 0.00 2.40; C2 -3.75 2.43 2.88; H3 -4.60 2.31 2.20; H4 -3.86 1.69 3.69; H5 -3.82 3.43 3.33; N6 -2.50 2.27 2.13; C7 -1.37 2.22 2.84; C8 -1.40 2.51 4.32; H9 -0.50 2.17 4.83; H10 -1.51 3.60 4.49; H11 -2.26 2.03 4.81; N12 -0.13 2.14 2.19; C13 0.96 2.89 2.84; H14 1.90 2.65 2.32; H15 1.10 2.64 3.90; H16 0.79 3.98 2.72; C17 -3.34 -0.80 2.48; H18 -3.99 -0.12 1.86; H19 -3.00 -0.16 3.30; H20 -4.01 -1.59 2.86; N21 -2.20 -1.37 1.75; C22 -1.17 -1.73 2.68; C23 -1.59 -2.38 3.98; H24 -1.99 -3.39 3.75; H25 -0.75 -2.48 4.67; H26 -2.37 -1.81 4.50; N27 0.03 -2.12 2.08; C28 0.99 -2.91 2.86; H29 1.09 -2.55 3.89; H30 1.98 -2.83 2.38; H31 0.70 -3.97 2.85; C32 0.74 0.00 4.07; O33 1.22 0.00 5.15; C34 2.54 -0.04 1.65; O35 3.27 -0.01 2.59; Ru(s) -1.38 -0.23 -0.01; Ru(s) 1.47 -0.15 0.07; Ru(s) -2.66 2.21 0.02; Ru(s) 0.02 2.20 0.03; Ru(s) -4.06 -0.15 -0.11; Ru(s) -2.65 -2.50 -0.03; Ru(s) 0.08 -2.50 -0.02; Ru(s) 4.17 -0.15 -0.06; H(l) -5.21 -3.43 2.24; H(l) -2.46 5.34 3.27"}}, "run_times": ["a search for a fragment's layers with the learned potential PET-MAD (220 atoms): 5,787 s on 16 vCPUs (AMD EPYC).", "anneals by molecular dynamics, and relaxations with a learned potential, and not DFT (130 atoms): 128 s on one shared H100.", "relaxations with a learned potential, and not DFT (130 atoms): 2 s on one shared H100.", "rev-vdW-DF2 relaxation of a slab in our DFT code, 5 runs (130 atoms): 313 to 534 s each on 16 vCPUs (AMD EPYC).", "rev-vdW-DF2 single point on a slab in our DFT code, with a search for lower electronic states, 3 runs (130 atoms): 183 to 1,087 s each on 16 vCPUs (AMD EPYC, Intel Xeon).", "a search for a fragment's poses with the learned potential PET-MAD (135 atoms): 962 s on 16 vCPUs (AMD EPYC).", "a search for a step's saddles with the learned potential PET-MAD, 4 runs (135 to 165 atoms): 644 to 2,792 s each on 16 vCPUs (AMD EPYC, Intel Xeon).", "a search for a fragment's poses among spectators with the learned potential PET-MAD (165 atoms): 3,494 s on 16 vCPUs (Intel Xeon).", "rev-vdW-DF2 search for a saddle and its ends in our DFT code, with the learned potential PET-MAD choosing the steps, 2 runs (165 atoms): 2,151 to 5,968 s each on 16 vCPUs (Intel Xeon).", "r²SCAN+rVV10 single point on a slab in our DFT code, with a search for lower electronic states, 2 runs (130 to 165 atoms): 761 to 1,866 s each on 16 vCPUs (Intel Xeon).", "optB88-vdW single point on a slab in our DFT code, with a search for lower electronic states, 2 runs (130 to 165 atoms): 175 to 261 s each on 16 vCPUs (AMD EPYC, Intel Xeon).", "RPBE single point on a slab in our DFT code, with a search for lower electronic states, 2 runs (130 to 165 atoms): 105 to 148 s each on 16 vCPUs (AMD EPYC, Intel Xeon).", "a run of our DFT code that needed more memory (165 atoms): 425 s on 16 vCPUs (AMD EPYC).", "rev-vdW-DF2 single point on a slab in our DFT code, with a search for lower electronic states (165 atoms): 543 s on 32 vCPUs (AMD EPYC).", "rev-vdW-DF2 force constants of an adsorbate by finite differences in our DFT code, 6 runs (165 atoms): 1,475 to 5,371 s each on 16 vCPUs (AMD EPYC, Intel Xeon)."]}